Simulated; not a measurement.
{"formula": "C12H16Br2CuN4O4", "space_group": "P2_1/c", "property": "Bader charges", "method": {"name": "r²SCAN+rVV10, with Bader's analysis of the density", "program": "our DFT code", "known_error": "In our tests on over 100 crystals, our DFT code's and VASP's mean charges of an element differed by 0.01 e in the median, and by about 0.3 e at most, in perchlorates, where our DFT code's match a calculation with all the electrons."}, "notes": ["Sites are numbered by element in the order of the structure's list, and are given only where an element's atoms differ by 0.05 e or more.", "A Bader charge is not an oxidation state: in a salt it's usually smaller, and in an alloy it also counts how the atoms share the space.", "Our own script averages the atoms' charges, and gives any maximum of the density on a bond between two like atoms of a non-metal or metalloid to those atoms.", "The remaining notes are on the crystal's structure and ground state.", "r²SCAN binds monovalent Cu in oxides too weakly against divalent Cu and the metal, by about 0.1 eV for each Cu atom in our test against measurement. So it makes Cu₂O unstable against CuO and Cu, though the real one is stable.", "Without a U, the gap in r²SCAN+rVV10 of a compound with moments on an open d shell can be several times too narrow.", "r²SCAN+rVV10 can choose the wrong magnetic order, or give one to a crystal that really has none."], "caution": "The crystal's structure or ground state is in some doubt; see the notes after the results.", "structure": {"cell": {"a": 6.249, "b": 10.203, "c": 13.649, "beta": 110.45}, "sites": [["N", "4e", 0.2098, 0.1364, 0.0773], ["N", "4e", 0.2612, 0.6412, 0.9996], ["H", "4e", 0.0172, 0.0079, 0.7888], ["H", "4e", 0.126, 0.1392, 0.8432], ["H", "4e", 0.1445, 0.0484, 0.6343], ["H", "4e", 0.2042, 0.5591, 0.9556], ["H", "4e", 0.2543, 0.7093, 0.2725], ["H", "4e", 0.4298, 0.6446, 0.0461], ["H", "4e", 0.4401, 0.5753, 0.7662], ["H", "4e", 0.5078, 0.0285, 0.1217], ["Cu", "2a", 0, 0, 0], ["C", "4e", 0.1084, 0.2477, 0.5784], ["C", "4e", 0.1372, 0.7518, 0.4893], ["C", "4e", 0.2286, 0.1414, 0.6342], ["C", "4e", 0.4332, 0.1225, 0.1283], ["C", "4e", 0.4354, 0.7245, 0.314], ["C", "4e", 0.4606, 0.1565, 0.6897], ["O", "4e", 0.1191, 0.0451, 0.8543], ["O", "4e", 0.2198, 0.6478, 0.537], ["Br", "4e", 0.1785, 0.13, 0.3496]], "relaxed_in": "r²SCAN+rVV10", "starting_structure": "a measured one from the Crystallography Open Database"}, "values": {"mean_charges_e": {"N": -1.33, "H": 0.32, "Cu": 1.23, "C": 0.43, "O": -1.21, "Br": -0.73}, "charges_of_unlike_sites_e": {"H1": 0.59, "H2": 0.59, "H3": 0.1, "H4": 0.48, "H5": 0.11, "H6": 0.48, "H7": 0.1, "H8": 0.15, "C1": 0.53, "C2": 1.54, "C3": -0.01, "C4": 0.53, "C5": -0.01, "C6": 0.0}, "mean_basin_volumes_Å3": {"N": 14.8, "H": 4.3, "Cu": 9.4, "C": 9.8, "O": 17.9, "Br": 39.8}}, "ground_state": {"method": "r²SCAN+rVV10", "program": "our DFT code", "energy_above_hull_meV_per_atom": 173, "magnetic_order": "ferromagnetic", "kind_of_order_is_decided_in_this_method": false}, "notes_on_the_results": {"notes": ["The remaining notes are on the crystal's structure and ground state.", "Its volume ends 5% smaller than in the measured structure from which it began. The calculation leaves out thermal and zero-point expansion.", "The magnetic order is undecided, since the lowest states are too close to rank with confidence."]}, "run_times": {"this_property": ["Our DFT code, r²SCAN+rVV10 single point with Bader charges (78 atoms, 48 k-points, spin-polarised): 2.9 min on 16 vCPUs (Intel Xeon)."]}}